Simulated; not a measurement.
{"material": "amorphous HfO₂", "defect": "Zn in place of Hf", "method": "These results are calculated by density functional theory, in the hybrid HSE06 unless a key names another functional. The film is modelled by 6 periodic cells, with no surface, which were chosen from 12 for a low energy and a wide gap. First the learned potential PET-MAD-S 1.6 quenched them from the melt at about 70 K/ps, with springs to keep hot anions from pairing. r²SCAN then aged each by keeping whichever of over 100 local disturbances lowered it, and r²SCAN+rVV10 relaxed it to zero stress. Plain r²SCAN then relaxed its atoms once more. Each site is a random Hf atom of a cell. The film only relaxes about the defect, and isn't melted or annealed with it, so an impurity that was there during growth may be bonded otherwise. Our plane-wave PAW DFT code relaxed each charge at fixed volume and spin, first in r²SCAN (500 eV) from distorted starts and from the neighbouring charges' structures, and then in HSE06 (450 eV) from the best of those, at Γ. Spin–orbit coupling and zero-point motion are left out. Charged cells have Kumagai and Oba's correction, and vertical levels that of Gake et al., both in our own code, with the film's dielectric constants from perturbation theory in r²SCAN, at Γ in one to three of its cells.", "known_error": "In our tests, mostly on vacancies, H and main-group guests in oxides and nitrides, a site's thermodynamic level in HSE06 moved by 0.05 eV in VASP at the same structures (root mean square), by 0.2 in a cell four times as large, and by 0.2 with 60% more starts, which moved a mean of six sites by 0.1. Most hardly moved, and a few by 1 eV or more. Those starts moved HSE06's vertical levels by 0.4 eV, and formation energies in both HSE06 and r²SCAN by 0.2, apart from two sites in Si₃N₄. Where we compared them, HSE06's gaps of such cells lay from about 1.5 eV under measured ones (SiO₂ and AlN) to about 1 over (Nb₂O₅), so whether a level near an edge is in a real film's gap isn't settled.", "check_against_measurements": "In HSE06, eleven vertical levels in amorphous oxides were 0.9 eV from measured absorption, photoemission and detrapping energies (root mean square), which misses our bar of 0.6, though an absorption also has the attraction that these leave out. The error in a change was 1.2 eV, against 2.1 for predicting none. HSE06's thermodynamic levels in two silicate glasses failed against redox potentials in melts: under 80% of pairs were in order, and changes were worse than predicting none. A melt compensates each charge and these cells don't, and the errors follow the defect's charge, by about 1 eV for each unit.", "definitions": "A level is the Fermi level at which two relaxed charges are equal in energy, whatever barrier lies between them. A vertical level keeps the atoms of its first charge, and has no attraction between electron and hole. Each method's edges are its own highest filled and lowest empty levels of the same cell with nothing added. They can be tail states, and they and the film's own traps can lie on the miscoordinated atoms that a fast quench leaves. U is the level at which a charge gains an electron less that at which it loses one. It is given only at sites where every carrier is on or beside the defect, and the spin on the Zn changes in both steps with no bond between anions made or broken, so its mean needn't be the difference of the mean levels. A carrier counts as spread if under about half of it lies in a sphere of 15 atoms' volume. So small a cell can't hold a shallow, hydrogen-like state. A state with no unpaired electron is spin-restricted. Each method has its own state of each charge, which is the lowest that it found, except that one with a spread carrier has to be 0.7 eV lower to count, and one with a carrier trapped elsewhere 0.5 eV. Charges that weren't tried can be lower, as the film itself can trap further carriers. A bond is any contact within 0.45 Å of the covalent radii's sum that no third atom bridges at over 80°. Formation energies have the Fermi level at the method's own valence edge, and exchange atoms with hcp Zn and hcp Hf. They leave out what the glass itself gained, where undoing the defect shows a gain. If the Zn held all the change, its formal valence would be the charge plus 4.", "charges_tried": ["0", "−1", "−2"], "sites": 6, "levels": [{"charges": "0/−1", "above_valence_edge_in_hse06_ev": {"mean": 2.04, "standard_deviation": 0.35, "sites": 6}, "below_conduction_edge_in_hse06_ev": {"mean": 3.57, "standard_deviation": 0.31, "sites": 6}, "above_valence_edge_by_site_in_hse06_ev": [2.54, 1.81, 2.02, 1.52, 2.23, 2.13], "above_valence_edge_where_all_carriers_are_on_or_beside_the_defect_in_hse06_ev": {"mean": 1.77, "standard_deviation": 0.35, "sites": 2}, "above_valence_edge_in_r2scan_ev": {"mean": 1.05, "standard_deviation": 0.33, "sites": 6}, "notes_on_hse06": ["At 2 of the 6 sites a carrier lies mainly on the film's atoms beyond the defect's first neighbours at charge 0 and −1, in a trap that the film has anyway or that the defect made.", "At 2 of the 6 sites a carrier lies mainly on the film's atoms beyond the defect's first neighbours at charge 0, in a trap that the film has anyway or that the defect made.", "At 2 of the 6 sites the spin changes on the atoms beside the Zn, and hardly on the Zn itself."]}, {"charges": "−1/−2", "above_valence_edge_in_hse06_ev": {"mean": 1.14, "standard_deviation": 0.18, "sites": 6}, "below_conduction_edge_in_hse06_ev": {"mean": 4.48, "standard_deviation": 0.19, "sites": 6}, "above_valence_edge_by_site_in_hse06_ev": [1.39, 0.93, 0.95, 1.12, 1.16, 1.27], "above_valence_edge_where_all_carriers_are_on_or_beside_the_defect_in_hse06_ev": {"mean": 1.04, "standard_deviation": 0.11, "sites": 4}, "above_valence_edge_in_r2scan_ev": {"mean": 0.46, "standard_deviation": 0.19, "sites": 6}, "notes_on_hse06": ["At 4 of the 6 sites the spin changes on the atoms beside the Zn, and hardly on the Zn itself.", "At 2 of the 6 sites a carrier lies mainly on the film's atoms beyond the defect's first neighbours at charge −1, in a trap that the film has anyway or that the defect made."]}, {"charges": "0/−2", "above_valence_edge_in_hse06_ev": {"mean": 1.59, "standard_deviation": 0.24, "sites": 6}, "below_conduction_edge_in_hse06_ev": {"mean": 4.03, "standard_deviation": 0.22, "sites": 6}, "above_valence_edge_by_site_in_hse06_ev": [1.96, 1.37, 1.49, 1.32, 1.69, 1.7], "above_valence_edge_where_all_carriers_are_on_or_beside_the_defect_in_hse06_ev": {"mean": 1.4, "standard_deviation": 0.12, "sites": 2}, "above_valence_edge_in_r2scan_ev": {"mean": 0.76, "standard_deviation": 0.23, "sites": 6}, "notes_on_hse06": ["At 4 of the 6 sites a carrier lies mainly on the film's atoms beyond the defect's first neighbours at charge 0, in a trap that the film has anyway or that the defect made."]}], "vertical_levels": [{"from_charge": "−1", "to_charge": "−2", "above_valence_edge_in_hse06_ev": {"mean": 2.74, "standard_deviation": 0.28, "sites": 4}, "below_conduction_edge_in_hse06_ev": {"mean": 2.87, "standard_deviation": 0.34, "sites": 4}, "above_valence_edge_by_site_in_hse06_ev": [null, 2.57, 2.57, 3.15, 2.68, null], "notes_on_hse06": ["At 2 of the 6 sites there is no value, as a carrier lay away from the defect, the orbital nearest the gap wasn't the defect's, the changed state wasn't found on it, or a calculation failed. The mean leaves such sites out."]}], "states_in_hse06": [{"charge": "0", "sites_by_where_its_carriers_lie": {"some trapped elsewhere in the film": 4, "on or beside the defect": 2}, "sites_where_it_is_the_lowest_of_the_charges_tried_somewhere_in_the_gap": 6, "sites_by_unpaired_electrons": {"0": 6}, "sites_with_a_new_bond_between_anions": {"O–O": 6}, "the_guests_spin_and_bonds_are_of": "the 2 of these sites with no carrier elsewhere", "bonds_of_the_added_Zn": {"O": {"mean_number": 4.5, "mean_length_angstrom": 2.05}}, "formation_energy_in_r2scan_ev": {"mean": 8.64, "standard_deviation": 0.42, "sites": 6}}, {"charge": "−1", "sites_by_where_its_carriers_lie": {"on or beside the defect": 4, "some trapped elsewhere in the film": 2}, "sites_where_it_is_the_lowest_of_the_charges_tried_somewhere_in_the_gap": 0, "sites_by_unpaired_electrons": {"1": 6}, "sites_by_element_with_most_spin": {"O": 6}, "the_guests_spin_and_bonds_are_of": "the 4 of these sites with no carrier elsewhere", "spin_on_the_added_Zn_where_the_state_has_unpaired_electrons": {"mean": 0.0, "standard_deviation": 0.01, "sites": 4}, "bonds_of_the_added_Zn": {"O": {"mean_number": 4.5, "mean_length_angstrom": 2.02}}, "formation_energy_in_r2scan_ev": {"mean": 9.69, "standard_deviation": 0.28, "sites": 6}}, {"charge": "−2", "sites_where_it_is_the_lowest_of_the_charges_tried_somewhere_in_the_gap": 6, "sites_by_unpaired_electrons": {"0": 6}, "bonds_of_the_added_Zn": {"O": {"mean_number": 4.3, "mean_length_angstrom": 2.02}}, "formation_energy_in_r2scan_ev": {"mean": 10.15, "standard_deviation": 0.3, "sites": 6}}], "film": {"cells": 6, "atoms_in_a_cell": {"Hf": 36, "O": 72}, "atoms_of_all_its_cells_by_number_of_bonds_in_r2scan": {"Hf": {"5": 4, "6": 77, "7": 113, "8": 20, "9": 2}, "O": {"2": 9, "3": 265, "4": 152, "5": 6}}, "density_in_r2scan_rvv10_g_per_cm3": 9.64, "static_dielectric_constant_in_r2scan": 19.14, "electronic_dielectric_constant_in_r2scan": 4.52, "gap_in_hse06_ev": 5.62, "gap_in_r2scan_ev": 4.49, "cells_found_to_trap_one_hole_stably_with_nothing_added_in_hse06": "6 of 6", "level_of_that_hole_above_valence_edge_in_hse06_ev": {"mean": 1.0, "standard_deviation": 0.14, "sites": 6}, "cells_found_to_trap_one_electron_stably_with_nothing_added_in_hse06": "5 of 5", "level_of_that_electron_above_valence_edge_in_hse06_ev": {"mean": 5.04, "standard_deviation": 0.13, "sites": 5}}, "run_times": ["a batch of r²SCAN relaxations in our DFT code, 96 runs (108 atoms): 16 to 1,020 s each on 16 vCPUs (AMD EPYC, Intel Xeon).", "a batch of HSE06 relaxations in our DFT code, 43 runs (108 atoms): 57 to 1,832 s each on 16 vCPUs (AMD EPYC).", "a batch of HSE06 single points in our DFT code, 5 runs (108 atoms): 46 to 141 s each on 16 vCPUs (AMD EPYC)."]}